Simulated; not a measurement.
{"formula": "ScOCl", "space_group": "Pmmn", "property": "point defect", "of": {"defect": "S on Cl's site"}, "method": {"name": "HSE06 supercell at one k-point, with the atoms held where r²SCAN+rVV10 left them after a search in PBEsol, and corrected for its size", "program": "VASP 6.6.1, with our DFT code for the band gap and the permittivities, and pydefect 0.10.1 for the correction"}, "notes": ["Charges from +3 to −1 were calculated, in a supercell of 48 atoms whose images lie 10.5 Å apart. There, at one mean-value k-point, away from Γ, VASP relaxed 17 defect structures with PBEsol, and then, with r²SCAN+rVV10, the best at each charge that the defect held. A relaxation stops, often at its first step in the second functional, once it is predicted to gain under 4 meV more in the first or 8 meV in the second, and that gain is counted. One that runs out of steps may have up to 50 meV left. The size correction (after Kumagai and Oba) uses a static permittivity of 4.5 to 12.5 by axis.", "The remaining notes are on the crystal's structure and ground state.", "The gap in r²SCAN+rVV10 is typically 20 to 30% too narrow, by our tests."], "caution": "Some of these results are doubtful; see the notes after them.", "structure": {"origin_choice": 2, "cell": {"a": 3.46, "b": 3.941, "c": 8.097}, "sites": [["Sc", "2a", 0.25, 0.25, 0.1162], ["O", "2b", 0.25, 0.75, 0.0384], ["Cl", "2b", 0.25, 0.75, 0.6606]], "relaxed_in": "r²SCAN+rVV10", "starting_structure": "a calculated one from the Materials Cloud three-dimensional crystals database, as copied in the data set Massive Atomic Diversity"}, "values": {"host_band_gap_eV": 6.0, "stable_charges": [3, 1, 0, -1], "transition_levels": [{"charges": "+3/+1", "above_valence_band_eV": 0.87, "below_conduction_band_eV": 5.13}, {"charges": "+1/0", "above_valence_band_eV": 2.08, "below_conduction_band_eV": 3.92}, {"charges": "0/-1", "above_valence_band_eV": 2.83, "below_conduction_band_eV": 3.17}]}, "ground_state": {"method": "r²SCAN+rVV10", "program": "our DFT code", "energy_above_hull_meV_per_atom": 18, "magnetic_order": "none"}, "notes_on_the_results": {"notes": ["VASP then ran HSE06 on five of the defect's structures and on the perfect cell, with the atoms held. Those are the states that were stable in r²SCAN or might become so, and the hybrid hasn't tested any other charge. The valence-band top is the perfect cell's highest level, moved by r²SCAN's step from its k-point to the true top, and the gap of 6.0 eV is HSE06's by our DFT code.", "As the Fermi level rises through the gap, the defect's charge goes from +3 to +1, then 0, then −1. (+3/+1) lies 0.87 eV above the valence-band top and 5.13 eV below the conduction-band bottom. It takes more than one electron at once (negative U), and there the charge +2 lies 0.13 eV higher. (+1/0) lies 2.08 eV above the valence-band top and 3.92 eV below the conduction-band bottom. (0/−1) lies 2.83 eV above the valence-band top and 3.17 eV below the conduction-band bottom.", "Counting from the valence-band top, the study from r²SCAN+rVV10's energies, in the same gap, has (+3/+1) at 0.86 eV; (+1/0) at 1.81 eV; (0/−1) at 2.71 eV.", "At a charge of −1, it has 2 Sc at 2.38 Å, where Cl had 2 Sc at 2.50 Å. At a charge of 0, with one unpaired electron and 91% of the atoms' spin on one S, it has 2 Sc at 2.59 Å, where Cl had 2 Sc at 2.50 Å. At a charge of +1, it has 1 Cl at 2.08 Å and 2 Sc at 2.70 Å, where Cl had 2 Sc at 2.50 Å, and lies 0.7 Å off the site, and one Cl atom has moved 1.1 Å towards the defect's site. At a charge of +3, it has 4 Cl at 2.30 to 2.49 Å, where Cl had 2 Sc at 2.50 Å (of which 2 Sc are now 4.48 Å away), and lies 2.2 Å off the site.", "At a charge of +3 it has moved so far that it is really an interstitial beside a vacancy. Only the nearest neighbours are listed, so longer bonds may be left out.", "In the study in r²SCAN, the last hole at a charge of +3 is bound hardly more deeply, if at all, than one that traps itself in the perfect crystal, which gains 0.78 eV with its self-interaction avoided. So it may belong or pass to the host, and that charge may not be stable. HSE06 often makes so wide a gap too narrow, by a few tenths of an eV or, in the widest, by over 2 eV, so levels may lie further from one edge or both than is given, and one just inside the true gap may be missed.", "The remaining notes are on the crystal's structure and ground state.", "The crystal lies 18 meV per atom above another structure of this formula, one built by analogy with a form of YOCl, in space group R-3m."], "on_the_method": {"known_error": "Only two deep acceptors' levels were checked, which were 0.06 and 0.13 eV deeper than measured."}}, "run_times": {"this_property": ["Our DFT code, r²SCAN single point, 2 runs (6 atoms): 5 s (80 k-points) and 8 s (336 k-points) on 4 vCPUs (AMD EPYC).", "Our DFT code, r²SCAN single point with band energies, 2 runs (6 atoms, 80 k-points): 5 s (bands at 4 k-points) and 9 s (bands at 127 k-points) on 4 vCPUs (AMD EPYC).", "Our DFT code, HSE06 single point with band energies (6 atoms, 64 k-points, bands at 3 k-points): 24 s on 16 vCPUs (Intel Xeon).", "Our DFT code, r²SCAN single point with band energies (6 atoms, 216 k-points, bands at 4 k-points): 6 s on 4 vCPUs (Intel Xeon).", "Our DFT code, r²SCAN DFPT Γ-point phonons, permittivity and Born charges with their ground state (6 atoms, 80 k-points, further k-points of its own for the field's response): 29 s on 4 vCPUs (Intel Xeon).", "pydefect, finite-size charge corrections, 22 runs: 2 to 3 s each on 4 vCPUs, summing to 45 s.", "Its runs, timed or not, include those on the perfect crystal, and the semilocal search for the defect's structures."]}}